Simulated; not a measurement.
{"formula": "FeSb2", "space_group": "Pnnm", "property": "magnetic ground state among collinear orders", "method": {"name": "r²SCAN", "program": "dft", "known_error": "On metals of V to Ni other than oxides and halides in our tests, it told rightly whether a magnet has a net moment or is an antiferromagnet in 82 of 96, made strong magnets' net moments 14% too large on average, and gave moments to 13 of 22 that have no magnetic order."}, "notes": ["The moments are spins alone, and a site's is that within a sphere whose radius is about 0.4 of its atom's shortest bond.", "The values with spin–orbit coupling rest on a further run, with no atom moved and the spins started along c. All the others leave it out.", "r²SCAN puts the magnetic metals Cr, Fe and Co too low in energy beside many of their compounds, so one that has been made can seem unstable, most of all where that element is among its competing phases.", "Plain r²SCAN's moments in the antiferromagnetic metals that we tested were about right where the measured ones are large, but 1 to 2 μB too high where those are about 2 μB or less. Plain r²SCAN also gives moments, small or large, to many metals that have no magnetic order."], "caution": "Some of these results are doubtful; see the notes after them.", "values": {"magnetic_order": "antiferromagnetic", "kind_of_order_is_decided_in_this_method": true, "net_moment_μB_per_formula_unit": 0.0, "site_moments_μB": {"Fe": [2.13, -2.13, 1.41, -1.41]}, "with_spin_orbit": {"sizes_of_spin_moments_μB": {"Fe": {"from": 1.4, "to": 2.13}}}, "without_it_on_the_same_k_points": {"sizes_of_spin_moments_μB": {"Fe": {"from": 1.4, "to": 2.13}}}, "list_of_orders": null}, "structure": {"cell": {"a": 5.706, "b": 6.538, "c": 3.398}, "sites": [["Fe", "2a", 0, 0, 0], ["Sb", "4g", 0.1959, 0.3587, 0]], "relaxed_in": "r²SCAN", "starting_structure": "a measured one from the Crystallography Open Database"}, "measured": ["Measurements find no magnetic order, down to 2 K, by SQUID magnetometry, on a single crystal (Kassem et al., arXiv:2011.10343, 2020)."], "ground_state": {"method": "r²SCAN", "program": "dft", "energy_above_hull_meV_per_atom": 72}, "notes_on_the_results": {"notes": ["Its cell's c ends 6% longer than in the measured structure from which it began, which is beyond the usual error.", "Spins are opposed in half of the Fe–Fe pairs at 3.40 Å and in half at 4.66 Å.", "This is the lowest state found from 19 collinear starts. With the two compared states relaxed and with the full k-points, this state lies 24 meV per Fe below parallel spins.", "By our own fit to the orders' energies, the couplings compete. So a non-collinear order, which this search leaves out, may be lower.", "In its magnetic order, a distortion strains the crystal by up to 0.2% and shifts atoms by up to 0.07 Å, which is averaged out in the structure that is given."]}}